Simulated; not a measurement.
{"formula": "Mg5Ni3O8", "space_group": "R-3m", "property": "magnetic ground state among collinear orders", "method": {"name": "r²SCAN+U (U = 2.4 eV on Ni)", "program": "dft", "known_error": "On oxides and halides with a U in our tests, it told rightly whether a magnet has a net moment or is an antiferromagnet in 158 of 184, missed measured ordered moments by 0.3 μB on average, and gave an order to 10 of 11 that really have none. Its competing phases and elements may have used one too. Put on one zero, their energies agreed within 0.13 meV per atom in nine of ten, but about one magnetic run in fifty ended in another state."}, "notes": ["The moments are spins alone, and a site's is that within a sphere whose radius is about 0.4 of its atom's shortest bond.", "A label such as O1 counts that element's sites, in the structure's order.", "In our tests on oxides of divalent Mn or Ni, the gap in r²SCAN with a U was mostly too narrow, by up to 1.8 eV."], "caution": "Some of these results are doubtful; see the notes after them.", "values": {"magnetic_order": "antiferromagnetic", "kind_of_order_is_decided_in_this_method": true, "net_moment_μB_per_formula_unit": 0.0, "site_moments_μB": {"Ni": [1.69, -1.69], "O1": [0.12, -0.12], "O2": [0.08, -0.08]}, "list_of_orders": [{"order": "the ground state's order (spins opposed in none of the Ni–Ni pairs at 2.97 Å, all at 5.12 Å and none at 5.15 Å)", "energy_meV_per_magnetic_atom": -2.8}, {"order": "parallel spins", "energy_meV_per_magnetic_atom": 0}, {"order": "spins opposed in 1/3 of the Ni–Ni pairs at 2.97 Å, 1/3 at 5.12 Å and 2/3 at 5.15 Å", "energy_meV_per_magnetic_atom": 0.9}, {"order": "spins opposed in 2/3 of the Ni–Ni pairs at 2.97 Å, 1/3 at 5.12 Å and 1/3 at 5.15 Å", "energy_meV_per_magnetic_atom": 3.4}]}, "structure": {"cell": {"a": 5.943, "c": 14.478}, "sites": [["Mg", "3a", 0, 0, 0], ["Mg", "3b", 0, 0, 0.5], ["Mg", "9d", 0.5, 0, 0.5], ["Ni", "9e", 0.5, 0, 0], ["O", "6c", 0, 0, 0.2492], ["O", "18h", 0.1658, 0.8342, 0.0842]], "relaxed_in": "r²SCAN+U (U = 2.4 eV on Ni)", "starting_structure": "a calculated one from the Alexandria database"}, "ground_state": {"method": "r²SCAN+U", "program": "dft", "energy_above_hull_meV_per_atom": 8}, "notes_on_the_results": {"notes": ["By their coarse meshes of k-points, the list's energies can be several meV off.", "Spins are parallel out to 2.97 Å, and opposed in all of the Ni–Ni pairs at 5.12 Å and in none at 5.15 Å. The spins form alternating (001) layers, 4.8 Å apart.", "This is the lowest state found from eight collinear starts. The list's distances and energies, per Ni, are from rougher runs with fewer k-points, on the structure relaxed from parallel spins. With the full k-points, and relaxed only where that promised a gain, this state lies 2.8 meV per Ni below parallel spins. Relaxing this order promised next to no gain, so its structure is the one to which the parallel start relaxed. The list leaves out further states, from +4.3 up."]}}